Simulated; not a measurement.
{"material": "amorphous SiO₂/largely crystalline HfO₂ with an oxide layer of 50% Dy and 50% V", "family": "dipole layers between amorphous silica and largely crystalline hafnia", "design": {"dopant": "Dy", "codopant": "V", "share": 50}, "added_cations_1e14_per_cm2": {"Dy": 3.63, "V": 3.63}, "method": "Learned potentials made this structure. NEP89 quenched the two films, and PET-MAD relaxed them, and then, with every mass set to 25 u, melted the middle of the stack at 5000 K, held it at 3200 K for 4.5 ps, cooled it to 1400 K in 9 ps and then to 100 K, and relaxed it. r²SCAN in our DFT code at 500 eV (PAW, Γ point, dipole correction) then relaxed it for up to 12 steps, towards 0.12 eV/Å. Atoms tagged 0 stayed where the potentials put them, and those tagged 2 moved as one body. The undoped stacks' and crystalline oxides' values were calculated beforehand in our DFT code, with the same PAW files. A threshold shift is the vacuum step of a blank, which is the same stack with a layer of HfO₂, less this stack's. The learned potential is poor for open 4f shells, so it melted Y in place of Dy, and only the DFT relaxation tells the two apart. There Dy is trivalent, with its 4f electrons held in the core, so their levels are left out of the gap.", "check_against_measurements": "This method missed its check: for six elements, differences between mean shifts were 0.32 V off, where 0.25 was allowed and predicting no change gives 0.44. That supports a large change's direction, and not its size. The other quantities are unchecked. Measured with Dy alone, in other stacks: about −0.25 V from a 1 nm cap, of which an unknown share reached the interface (Van Elshocht et al., Journal of Vacuum Science and Technology B 27, 209, 2009). No measured shift was compared for V.", "limits": "There is no silicon channel, gate metal or fixed charge, and the layer was put at the interface by hand. The potentials have no explicit long-range electrostatics. PET-MAD's energies favour large dipoles more than r²SCAN's do, so it probably exaggerates differences between layers. The slab's free faces can set its gap. The melt's height is fixed by an assumed volume for each oxide, which the added thickness mostly repeats.", "note": "This is one small glass. Its step scatters from glass to glass by 0.6 to 1.2 V, depending on the layer, so only the mean of many is a prediction. A state's shares are as our DFT code divides it among the atoms, and another division would give other shares.", "caution": "Some of these results are doubtful; see the notes after them.", "zero_of_the_shifts": "The blank only adds HfO₂ to HfO₂, which should shift nothing, yet its vacuum step lies 0.26 ± 0.05 V from that of the stack with no layer, for an unknown cause. So the zero of these shifts is unsure by about that much, and those from the blank were mostly more negative than the measured ones.", "threshold_shift_of_all_cells_V": {"mean": -0.297, "standard_error": 0.083, "cells": 126, "mean_from_the_stack_with_no_layer": -0.037}, "r2SCAN": {"vacuum_step_hafnia_less_silica_eV": -1.309, "slab_gap_eV": 2.387, "highest_filled_state_shares": {"Si": 0.0, "O": 0.95, "Hf": 0.04, "V": 0.0, "Dy": 0.0}, "lowest_empty_state_shares": {"Si": 0.01, "O": 0.27, "Hf": 0.0, "V": 0.69, "Dy": 0.02}, "threshold_shift_V": -0.292, "largest_force_left_eV_per_angstrom": 0.108, "dopants": {"Dy": {"effective_coordination_number": 5.57, "oxygen_bond_angstrom": 2.285, "share_of_its_oxygens_on_Si": 0.16, "share_of_its_oxygens_on_Hf": 0.47}, "V": {"effective_coordination_number": 3.92, "oxygen_bond_angstrom": 1.709, "share_of_its_oxygens_on_Si": 0.25, "share_of_its_oxygens_on_Hf": 0.31}}, "Si_O_Si_bridges": 45, "oxygens_on_one_Si": 6, "O_O_bonds": 0}, "structure_from_the_learned_potentials": {"cell_angstrom": [10.5, 10.5, 30.0], "elements": "Si Si Si Si O Si O O O O O O O O Si O Si O O O O Si Si O Si O Si Si O Si O Si O O Si O O Si Si O Si O O O Si O Si O O O O O O O O Si O O O Si O O O O O O Si O O O Si O O O O Hf Hf Hf O O Hf O Hf O Hf O O Hf O O Hf Hf O O Hf Hf O O Hf Hf O O O O Hf O O Hf O Hf O O Hf O O O O O O O Hf O O O O Hf Hf O O O O O Hf Hf O O O O O O O O Hf Hf O O V O O V O V O Dy O O O O O O O O Dy Dy V O O Dy", "tags": "101101010100101010011001100100000010100100011100110111110010110101011110122222222111122111122121111111221112212121212212111211212211122212122222111111111111111111111111", "positions_angstrom": [[4.902, 10.319, 12.046], [0.029, 0.477, 6.438], [3.424, 2.296, 11.853], [1.233, 1.203, 10.05], [0.359, 4.674, 5.799], [9.118, 2.504, 11.135], [9.82, 3.483, 7.821], [8.623, 1.155, 11.872], [0.684, 6.24, 8.008], [6.469, 10.2, 11.724], [0.181, 1.954, 5.786], [3.672, 9.9, 8.09], [9.776, 7.704, 10.223], [10.15, 7.222, 5.81], [4.303, 4.138, 9.625], [7.643, 7.976, 5.888], [10.232, 6.374, 9.358], [6.54, 6.491, 7.686], [8.519, 3.264, 5.518], [2.733, 7.707, 9.957], [0.726, 8.046, 12.543], [5.299, 6.483, 8.697], [2.772, 0.63, 7.488], [4.408, 4.723, 14.095], [8.051, 10.191, 11.431], [7.267, 3.893, 7.74], [9.726, 9.904, 8.959], [3.005, 4.93, 13.324], [4.418, 3.445, 8.189], [9.18, 8.419, 6.314], [9.658, 9.838, 5.638], [4.358, 3.107, 6.619], [4.987, 6.878, 5.607], [2.139, 1.494, 8.717], [8.899, 4.9, 13.246], [1.559, 10.446, 6.646], [0.772, 5.839, 10.512], [0.732, 6.16, 6.378], [6.57, 6.749, 6.097], [4.073, 9.88, 10.717], [3.713, 6.039, 6.27], [9.44, 8.628, 7.933], [3.912, 6.239, 7.874], [4.377, 3.01, 10.754], [3.838, 8.885, 9.466], [2.922, 6.053, 12.147], [8.556, 4.02, 8.695], [9.779, 0.637, 7.882], [4.468, 1.297, 12.57], [9.299, 6.305, 12.53], [2.232, 6.563, 5.877], [0.072, 2.267, 10.445], [5.458, 5.293, 9.781], [8.72, 8.937, 12.205], [8.2, 3.041, 9.915], [9.804, 7.744, 11.893], [7.074, 5.351, 5.447], [8.817, 5.601, 9.018], [7.649, 5.17, 14.179], [9.993, 3.36, 6.209], [9.004, 3.712, 12.182], [2.255, 1.339, 11.288], [3.708, 4.437, 5.922], [0.576, 10.198, 9.861], [3.584, 1.677, 6.53], [9.982, 4.201, 14.381], [7.146, 3.866, 6.115], [2.921, 4.925, 9.826], [5.186, 7.994, 9.281], [8.386, 10.083, 9.846], [2.351, 6.224, 10.603], [5.812, 2.971, 5.885], [6.099, 2.971, 15.718], [0.749, 6.698, 24.5], [7.753, 6.698, 24.493], [4.252, 0.079, 23.023], [6.002, 2.744, 24.123], [7.752, 0.081, 23.024], [6.002, 4.214, 22.73], [9.504, 6.742, 22.537], [9.501, 2.743, 24.13], [2.889, 5.712, 18.707], [0.716, 4.31, 19.138], [7.754, 2.952, 20.68], [1.159, 9.444, 18.294], [6.003, 6.742, 22.537], [9.503, 4.214, 22.739], [4.308, 4.136, 19.012], [8.35, 1.048, 15.699], [8.335, 8.833, 16.738], [4.232, 9.584, 19.492], [7.752, 5.329, 23.02], [7.748, 3.891, 24.55], [0.864, 5.833, 20.733], [0.752, 5.331, 23.026], [9.422, 1.693, 20.348], [4.184, 0.359, 20.991], [6.228, 2.963, 18.575], [7.606, 2.442, 17.014], [2.368, 1.715, 20.401], [4.327, 8.081, 20.933], [5.512, 8.113, 18.685], [2.499, 1.494, 22.54], [2.501, 9.467, 22.739], [9.443, 7.038, 20.43], [2.68, 8.237, 19.065], [2.42, 3.177, 18.939], [0.75, 0.081, 23.026], [6.004, 1.491, 22.54], [5.995, 6.937, 20.4], [2.498, 6.745, 22.542], [0.658, 0.445, 20.717], [4.252, 5.33, 23.022], [4.37, 2.76, 20.457], [4.254, 6.696, 24.496], [4.808, 9.135, 16.25], [9.501, 9.466, 22.734], [4.253, 3.889, 24.548], [4.248, 5.467, 20.857], [6.003, 9.463, 22.733], [6.139, 1.683, 20.362], [7.786, 0.332, 20.889], [9.567, 3.186, 18.873], [0.751, 1.448, 24.501], [10.285, 8.496, 19.386], [7.83, 4.431, 19.231], [2.502, 2.743, 24.126], [0.688, 2.976, 20.707], [7.75, 9.14, 24.551], [0.749, 9.141, 24.551], [7.694, 8.06, 20.305], [3.614, 7.339, 14.89], [2.748, 6.778, 20.463], [2.501, 7.993, 24.127], [4.252, 9.138, 24.55], [0.752, 3.891, 24.553], [5.748, 0.279, 18.93], [7.752, 1.448, 24.5], [1.792, 8.395, 16.711], [4.251, 1.447, 24.495], [2.502, 4.216, 22.737], [9.501, 1.494, 22.543], [6.002, 7.992, 24.123], [9.501, 7.992, 24.124], [6.462, 7.79, 14.598], [6.008, 5.457, 19.011], [4.944, 8.463, 14.722], [10.198, 9.511, 14.783], [4.479, 9.394, 13.301], [9.296, 10.126, 16.031], [8.041, 4.37, 17.089], [0.467, 5.06, 15.467], [7.766, 5.646, 20.916], [1.354, 7.968, 14.561], [5.664, 5.843, 16.318], [9.472, 5.732, 18.953], [3.954, 4.026, 16.868], [10.203, 6.564, 15.587], [10.466, 0.114, 17.202], [2.621, 0.292, 18.864], [0.763, 4.386, 16.956], [8.287, 1.13, 18.518], [7.553, 9.581, 18.764], [7.758, 6.461, 15.863], [5.092, 4.347, 15.692], [1.899, 5.438, 14.462], [2.687, 3.439, 12.755], [3.749, 7.262, 17.178]]}, "structure_after_r2SCAN": {"cell_angstrom": [10.5, 10.5, 30.0], "elements": "Si Si Si Si O Si O O O O O O O O Si O Si O O O O Si Si O Si O Si Si O Si O Si O O Si O O Si Si O Si O O O Si O Si O O O O O O O O Si O O O Si O O O O O O Si O O O Si O O O O Hf Hf Hf O O Hf O Hf O Hf O O Hf O O Hf Hf O O Hf Hf O O Hf Hf O O O O Hf O O Hf O Hf O O Hf O O O O O O O Hf O O O O Hf Hf O O O O O Hf Hf O O O O O O O O Hf Hf O O V O O V O V O Dy O O O O O O O O Dy Dy V O O Dy", "tags": "101101010100101010011001100100000010100100011100110111110010110101011110122222222111122111122121111111221112212121212212111211212211122212122222111111111111111111111111", "positions_angstrom": [[4.939, 10.346, 11.991], [0.029, 0.477, 6.438], [3.442, 2.306, 11.845], [1.239, 1.209, 10.05], [0.359, 4.674, 5.799], [9.154, 2.545, 11.135], [9.82, 3.483, 7.821], [8.657, 1.2, 11.873], [0.684, 6.24, 8.008], [6.516, 10.23, 11.729], [0.181, 1.954, 5.786], [3.672, 9.9, 8.09], [9.814, 7.728, 10.203], [10.15, 7.222, 5.81], [4.299, 4.141, 9.617], [7.643, 7.976, 5.888], [10.24, 6.374, 9.358], [6.54, 6.491, 7.686], [8.519, 3.264, 5.518], [2.743, 7.726, 9.934], [0.841, 8.083, 12.471], [5.299, 6.483, 8.697], [2.772, 0.63, 7.488], [4.584, 4.775, 13.987], [8.1, 10.232, 11.437], [7.267, 3.893, 7.74], [9.726, 9.904, 8.959], [3.148, 4.96, 13.272], [4.418, 3.445, 8.189], [9.18, 8.419, 6.314], [9.658, 9.838, 5.638], [4.358, 3.107, 6.619], [4.987, 6.878, 5.607], [2.139, 1.494, 8.717], [9.018, 4.964, 13.224], [1.559, 10.446, 6.646], [0.79, 5.85, 10.508], [0.732, 6.16, 6.378], [6.57, 6.749, 6.097], [4.12, 9.929, 10.658], [3.713, 6.039, 6.27], [9.44, 8.628, 7.933], [3.912, 6.239, 7.874], [4.387, 3.008, 10.739], [3.855, 8.893, 9.448], [3.019, 6.072, 12.091], [8.556, 4.02, 8.695], [9.779, 0.637, 7.882], [4.483, 1.299, 12.556], [9.402, 6.371, 12.517], [2.232, 6.563, 5.877], [0.086, 2.284, 10.415], [5.452, 5.296, 9.782], [8.82, 8.999, 12.198], [8.204, 3.063, 9.933], [9.897, 7.801, 11.872], [7.074, 5.351, 5.447], [8.817, 5.601, 9.018], [7.777, 5.262, 14.161], [9.993, 3.36, 6.209], [9.102, 3.771, 12.163], [2.254, 1.36, 11.296], [3.708, 4.437, 5.922], [0.577, 10.206, 9.863], [3.584, 1.677, 6.53], [10.131, 4.304, 14.344], [7.146, 3.866, 6.115], [2.911, 4.919, 9.805], [5.198, 7.994, 9.281], [8.395, 10.109, 9.848], [2.37, 6.237, 10.577], [5.812, 2.971, 5.885], [6.41, 3.109, 15.602], [1.075, 6.917, 24.383], [8.079, 6.916, 24.376], [4.578, 0.298, 22.905], [6.328, 2.962, 24.006], [8.078, 0.3, 22.907], [6.328, 4.433, 22.613], [9.83, 6.961, 22.42], [9.827, 2.962, 24.012], [3.239, 5.908, 18.588], [1.01, 4.497, 19.056], [8.072, 3.143, 20.58], [1.462, 9.637, 18.185], [6.329, 6.96, 22.42], [9.828, 4.433, 22.622], [4.638, 4.313, 18.885], [8.657, 1.216, 15.584], [8.599, 8.989, 16.589], [4.537, 9.782, 19.376], [8.078, 5.548, 22.902], [8.074, 4.11, 24.433], [1.185, 6.04, 20.618], [1.078, 5.55, 22.908], [9.736, 1.876, 20.233], [4.509, 0.565, 20.866], [6.558, 3.132, 18.463], [7.922, 2.627, 16.905], [2.694, 1.914, 20.28], [4.644, 8.286, 20.813], [5.794, 8.277, 18.547], [2.824, 1.713, 22.423], [2.827, 9.686, 22.622], [9.752, 7.236, 20.314], [2.967, 8.433, 18.967], [2.731, 3.387, 18.854], [1.076, 0.3, 22.908], [6.33, 1.71, 22.422], [6.307, 7.131, 20.276], [2.824, 6.964, 22.424], [0.981, 0.636, 20.594], [4.578, 5.548, 22.904], [4.702, 2.955, 20.327], [4.58, 6.915, 24.378], [5.04, 9.294, 16.092], [9.827, 9.684, 22.616], [4.579, 4.107, 24.431], [4.572, 5.67, 20.745], [6.329, 9.682, 22.616], [6.471, 1.858, 20.239], [8.105, 0.521, 20.774], [9.872, 3.366, 18.756], [1.077, 1.667, 24.383], [10.574, 8.69, 19.256], [8.146, 4.616, 19.135], [2.828, 2.962, 24.008], [0.993, 3.169, 20.603], [8.076, 9.358, 24.433], [1.075, 9.36, 24.434], [8.001, 8.248, 20.158], [3.859, 7.391, 14.859], [3.072, 6.969, 20.351], [2.826, 8.212, 24.01], [4.578, 9.357, 24.432], [1.078, 4.11, 24.436], [6.071, 0.446, 18.813], [8.078, 1.667, 24.382], [2.067, 8.571, 16.608], [4.577, 1.665, 24.377], [2.828, 4.434, 22.619], [9.827, 1.713, 22.426], [6.328, 8.21, 24.006], [9.827, 8.211, 24.006], [6.688, 7.928, 14.47], [6.329, 5.635, 18.901], [5.144, 8.539, 14.607], [10.508, 9.673, 14.66], [4.491, 9.368, 13.194], [9.58, 10.28, 15.894], [8.326, 4.568, 16.985], [0.644, 5.184, 15.399], [8.085, 5.851, 20.801], [1.603, 8.066, 14.464], [5.876, 5.964, 16.213], [9.785, 5.916, 18.852], [4.261, 4.075, 16.762], [10.427, 6.716, 15.487], [10.715, 0.254, 17.099], [2.934, 0.491, 18.743], [1.026, 4.553, 16.886], [8.585, 1.318, 18.417], [7.874, 9.756, 18.619], [7.966, 6.623, 15.786], [5.358, 4.451, 15.569], [2.079, 5.527, 14.409], [2.757, 3.465, 12.768], [4.034, 7.443, 17.108]]}, "notes_on_the_results": {"known_limit": "Where our DFT code holds a lanthanide's 4f shell in the core, it uses pslibrary's PAW files with an added f projector. That projector was set by agreement with VASP, so a repeat in VASP isn't wholly independent. "}, "run_times": ["melt and quench of 2 cells with the learned potential PET-MAD, 64 runs (168 atoms): 2,543 to 5,725 s each on 4 vCPUs (AMD EPYC, Intel Xeon).", "r²SCAN relaxation in our DFT code, 128 runs (168 atoms): 115 to 1,198 s each on 16 vCPUs (AMD EPYC, Intel Xeon).", "HSE06 single point in our DFT code, 4 runs (168 atoms): 693 to 1,513 s each on 16 vCPUs (AMD EPYC, Intel Xeon)."]}